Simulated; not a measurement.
{"formula": "Mg6Ga5N", "space_group": "R-3c", "property": "band gap", "method": {"name": "HSE06, without phonons or spin–orbit coupling", "program": "dft", "known_error": "In our tests HSE06 closed several narrow gaps, of up to 0.3 eV, and an optical one of 0.75 eV. A zero can also be false where the real crystal has a lower symmetry."}, "notes": ["The calculation keeps the crystal's symmetry, so it could miss a gap that needs orbitals or charges to order, or atoms to pair."], "values": {"band_gap_eV": 0.0}, "structure": {"cell": {"a": 6.55, "c": 34.729}, "sites": [["Mg", "36f", 0.0264, 0.4445, 0.2014], ["Ga", "12c", 0, 0, 0.1869], ["Ga", "18e", 0.7652, 0, 0.25], ["N", "6b", 0, 0, 0]], "relaxed_in": "r²SCAN", "starting_structure": "a guess, made by putting other elements into another crystal's structure, and relaxing or resizing it with learned potentials"}, "ground_state": {"method": "r²SCAN", "program": "dft", "energy_above_hull_meV_per_atom": 62, "band_gap_eV": 0.0, "magnetic_order": "none"}, "run_times": {"this_property": ["HSE06 single point with band energies (24 atoms, 32 k-points, bands at 10 k-points): 72 s on 16 vCPUs (AMD EPYC)."]}}